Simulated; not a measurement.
{"formula": "HfCrCo4", "space_group": "F-43m", "property": "plasma frequency and Fermi velocity", "method": {"name": "r²SCAN", "program": "The DFT code and BoltzTraP2 26.3.1", "known_error": "In our tests on 28 metals, its plasma frequencies missed the measured ones by 13% in the median and were mostly too high, most of all in the magnets Fe and FeSn, at 1.7 and 2.6 times the measured."}, "notes": ["BoltzTraP2 interpolated the bands from 104 irreducible k-points. The sums over the Fermi surface are at 300 K, without spin–orbit coupling. The plasma frequency is Drude's, unscreened. All electrons are taken to have one mean free path λ, which isn't calculated. Correlations that make electrons heavier are left out.", "These are the figures of the magnetic order that is given, and can change much with that order.", "The remaining notes are on the crystal's structure and ground state.", "r²SCAN puts the magnetic metals Cr, Fe and Co too low in energy beside many of their compounds, so one that has been made can seem unstable, most of all where that element is among its competing phases.", "r²SCAN can give a metal moments that are too large, or that the real one lacks, and can choose the wrong order."], "structure": {"cell": {"a": 6.776}, "sites": [["Hf", "4a", 0, 0, 0], ["Cr", "4c", 0.25, 0.25, 0.25], ["Co", "16e", 0.6248, 0.6248, 0.6248]], "relaxed_in": "r²SCAN", "starting_structure": "a calculated one from the Alexandria database"}, "values": {"plasma_frequency_eV": 3.58, "rms_fermi_velocity_1e5_m_per_s": 2.26, "resistivity_times_mean_free_path_1e-16_ohm_m2": 9.37, "spin_polarisation_of_current_percent": -14}, "ground_state": {"method": "r²SCAN", "program": "dft", "energy_above_hull_meV_per_atom": 43, "magnetic_order": "ferromagnetic"}, "notes_on_the_results": {"notes": ["The mean plasma frequency is 2.36 eV for the majority spin and 2.70 eV for the minority spin, which add in squares. In these sums the two spins have 0.29 and 0.96 states per eV and atom, with root-mean-square velocities of 3.08 and 1.94 × 10⁵ m/s. With one relaxation time, the current's spin polarisation is 14%, in favour of the minority spin."]}, "run_times": {"this_property": ["r²SCAN single point with band energies, 2 runs (6 atoms, 11×11×11 k-mesh, spin-polarised): 26 s (bands at 45 k-points) and 33 s (bands at 104 k-points) on 4 vCPUs (AMD EPYC).", "r²SCAN single point with band energies (6 atoms, 11×11×11 k-mesh, bands at 320 k-points, spin-polarised): 29 s on 16 vCPUs (AMD EPYC).", "BoltzTraP2, band interpolation and Boltzmann transport, 2 runs (6 atoms, 10 bands): 7 s (45 irreducible k-points) and 8 s (104 irreducible k-points) on 4 vCPUs (AMD EPYC).", "Together these used 13 vCPU-minutes."]}}